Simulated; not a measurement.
{"formula": "RbLiUSe3", "space_group": "P2_1/m", "property": "relaxed structure and formation energy", "method": {"name": "r²SCAN+rVV10", "program": "dft", "known_error": "On compounds of Pa to Cm in our tests, with or without rVV10, it missed over 50 measured formation enthalpies by 0.07 to 0.08 eV per atom and 147 volumes by 2.2% on average. Its competing phases and elements may have used any of our builds. Put on one zero, their energies agreed within 0.13 meV per atom in nine of ten, but about one magnetic run in fifty ended in another state."}, "notes": ["A learned potential took the relaxation's first steps, and DFT finished it. No distortion of lower symmetry was looked for, except any that an order of spins or orbitals brings, so the crystal may be unstable against one.", "The values with spin–orbit coupling rest on a further run, with no atom moved and the spins started along c. All the others leave it out. With Pa to Cm we haven't tested the coupling's effect on the formation energy against measurement, and it can differ much between functionals and between programs.", "The hull is built from a list of measured and predicted phases of these elements, in the same method. Most of those were relaxed by a learned potential and then loosely by DFT, which in a few left the potential's cell as it was.", "In our tests the cohesive energies of Th to Cm missed by up to 1 eV per atom.", "The states at the Fermi level are averaged over about 0.1 eV.", "A label such as Se1 counts that element's sites, in the structure's order.", "The formation energy is relative to bcc Rb, bcc Li, α-U and trigonal Se.", "A partly filled 5f shell has several states in r²SCAN, and a calculation can end in one that is up to 0.1 eV per atom above the lowest, with another gap and another ranking of the magnetic orders.", "The moments on uranium are the spins alone, without the orbital moment, which opposes the spin and is usually as large or larger. The real moments on uranium, and their order, may be quite different, or they may vanish.", "Uranium has no stable isotope, so this crystal is radioactive.", "r²SCAN puts the filled 5f levels of uranium too high and the empty ones too low, which can close a gap, and then makes its magnetic order unreliable.", "r²SCAN+rVV10 can give a metal moments that are too large, or that the real one lacks, and can choose the wrong order."], "caution": "Some of these results are doubtful; see the notes after them.", "structure": {"cell": {"a": 9.094, "b": 4.272, "c": 9.583, "beta": 107.07}, "sites": [["Rb", "2e", 0.2091, 0.25, 0.2556], ["Li", "2e", 0.0798, 0.25, 0.5945], ["U", "2e", 0.6811, 0.25, 0.1548], ["Se", "2e", 0.1231, 0.25, 0.8698], ["Se", "2e", 0.5348, 0.25, 0.8452], ["Se", "2e", 0.7937, 0.25, 0.4544]], "relaxed_in": "r²SCAN+rVV10", "before_relaxation": {"source": "a calculated one from the Alexandria database", "space_group": "P2_1/m", "cell": {"a": 9.361, "b": 4.26, "c": 9.755, "beta": 108.49}, "sites": [["Rb", "2e", 0.2094, 0.25, 0.2558], ["Li", "2e", 0.0796, 0.25, 0.5959], ["U", "2e", 0.6777, 0.25, 0.1538], ["Se", "2e", 0.1301, 0.25, 0.8696], ["Se", "2e", 0.5301, 0.25, 0.8455], ["Se", "2e", 0.7949, 0.25, 0.4519]]}}, "values": {"formation_energy_eV_per_atom": -1.545, "energy_above_hull_meV_per_atom": 24, "cohesive_energy_eV_per_atom": 4.31, "band_gap_eV": 0.0, "states_at_fermi_level_per_eV_per_atom": 0.43, "unenhanced_sommerfeld_coefficient_mJ_per_K2_per_mol_of_atoms": 1.02, "density_g_per_cm3": 5.29, "volume_Å3_per_atom": 29.65, "magnetic_order": "ferromagnetic", "kind_of_order_is_decided_in_this_method": false, "net_moment_μB_per_formula_unit": 2.0, "formation_energy_with_spin_orbit_eV_per_atom": -1.548, "band_gap_with_spin_orbit_eV": 0.0, "states_at_fermi_level_with_spin_orbit_per_eV_per_atom": 0.45, "dimensions_of_bonding": 3, "is_polar": false, "nearest_neighbours_Å": {"Li–Se": 2.53, "U–Se": 2.75, "Rb–Se": 3.5}, "neighbours": {"Rb": "7 Se at 3.50 to 3.61 Å", "Li": "4 Se (2 at 2.53 and 2 at 2.55 Å) [LiSe₄ tetrahedron, angles 105 to 115°]", "U": "6 Se at 2.75 to 2.90 Å [USe₆ octahedron, angles 84 to 98°]", "Se1": "1 Li at 2.55 Å, 2 U at 2.83 Å and 3 Rb (1 at 3.55 and 2 at 3.61 Å)", "Se2": "3 U (1 at 2.87 and 2 at 2.90 Å) and 2 Rb at 3.50 Å", "Se3": "3 Li (2 at 2.53 and 1 at 2.55 Å), 1 U at 2.75 Å and 2 Rb at 3.51 Å"}, "shortest_distances_of_other_pairs_Å": {"Li–Li": 2.9, "Li–U": 3.46, "Rb–Li": 3.76}, "lowest_mixture_of_other_formulas": [{"formula": "Rb2U2Se5", "space_group": "Cmce", "share_of_atoms": 0.375, "formation_energy_eV_per_atom": -1.573, "structure_is_from": "Alexandria"}, {"formula": "Rb2Li2USe4", "space_group": "C2/m", "share_of_atoms": 0.375, "formation_energy_eV_per_atom": -1.552, "structure_is_from": "Alexandria"}, {"formula": "Li2USe3", "space_group": "C2/m", "share_of_atoms": 0.25, "formation_energy_eV_per_atom": -1.497, "structure_is_by_analogy": true}], "energy_above_that_mixture_meV_per_atom": 1}, "notes_on_the_results": {"notes": ["Through its 4 Se, Li shares edges with 2 Li and 2 U, and corners with 2 Li (Li–Se–Li 115°) and 1 U. Through its 6 Se, U shares edges with 2 Li and 4 U, and a corner with 1 Li. That count leaves out Rb.", "The crystal lies 24 meV per atom above another structure of this formula, one from OQMD in space group Cmcm. That structure has a formation energy of −1.569 eV per atom and 28.2 Å³ per atom, and is listed with 12 atoms in its primitive cell. On its own mesh of k-points, that structure's gap is 0.8 eV in r²SCAN+rVV10 (a full calculation may find another magnetic order, and a gap that differs by about 1 eV).", "The magnetic order is undecided, since the lowest states are too close to rank with confidence."]}, "run_times": {"relaxation_and_ground_state": ["The learned potential PET-OMat, first guess at the structure, which DFT may not use (12 atoms): 12 s on 4 vCPUs (AMD EPYC).", "r²SCAN+rVV10 single point (12 atoms, 24 k-points, spin-polarised): 52 s on 4 vCPUs (Intel Xeon).", "r²SCAN+rVV10 single point, 16 runs: from 10 s (12 atoms, 120 k-points, light settings) to 2.0 min (24 atoms, 72 k-points, spin-polarised, light settings) on 16 vCPUs, summing to 11 min.", "r²SCAN+rVV10 relaxation (12 atoms, 120 k-points, spin-polarised, 6 steps): 5.0 min on 16 vCPUs (Intel Xeon).", "r²SCAN+rVV10 relaxation (24 atoms, 24 k-points, spin-polarised, 5 steps): 20 min on 32 vCPUs (Intel Xeon).", "r²SCAN+rVV10 relaxation, with its SCF unconverged (24 atoms, 24 k-points, spin-polarised): 6.0 min on 16 vCPUs (Intel Xeon).", "r²SCAN+rVV10 single point with band energies, 3 runs (12 atoms, 288 k-points, spin-polarised): from 42 s (bands at 198 k-points) to 49 s (bands at 39 k-points) on 16 vCPUs, summing to 2.3 min.", "r²SCAN+rVV10 single point with density of states (12 atoms, 48 k-points, 384-point k-mesh for the density of states, spin-polarised): 29 s on 16 vCPUs (Intel Xeon).", "r²SCAN+rVV10+SOC single point with density of states (12 atoms, 48 k-points, 384-point k-mesh for the density of states): 2.3 min on 16 vCPUs (Intel Xeon).", "Together these used 18 vCPU-hours."]}}